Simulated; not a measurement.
{"formula": "AgAuNb2S4", "space_group": "P-3m1", "property": "electric field gradients and quadrupole couplings", "method": {"name": "r²SCAN", "program": "dft", "known_error": "These runs use's own PAW data, which differ from the ground state's."}, "notes": ["The gradients are for atoms at rest. Vzz is the tensor's principal value of largest size. A coupling is the size of eQVzz/h, for the isotope's tabulated quadrupole moment Q (Stone, IAEA, INDC(NDS)-0833, 2021). A site's number counts its element's sites in the structure's order.", "Spin–orbit coupling is left out, which can move the gradients at and beside Au. In our tests it moved some heavy elements' by next to nothing, and Bi's in Bi₂Se₃ by over half.", "The remaining notes are on the crystal's structure and ground state.", "r²SCAN puts Cu's and Ag's filled d levels too high, so such a compound's gap is typically 0.6 to 1.1 eV too narrow, and can close."], "caution": "Some of these results are doubtful; see the notes after them.", "structure": {"cell": {"a": 3.35, "c": 15.596}, "sites": [["Ag", "1a", 0, 0, 0], ["Au", "1b", 0, 0, 0.5], ["Nb", "2d", "1/3", "2/3", 0.2524], ["S", "2c", 0, 0, 0.1534], ["S", "2c", 0, 0, 0.3512]], "relaxed_in": "r²SCAN", "starting_structure": "a calculated one from the Open Quantum Materials Database"}, "values": {"sites": {"Ag": {"Vzz_1e21_V_per_m2": -19.2, "asymmetry": 0.0}, "Au": {"Vzz_1e21_V_per_m2": -40.7, "asymmetry": 0.0, "Vzz_axis": "along c (towards a neighbouring S)", "isotope": "197Au", "quadrupole_coupling_size_MHz": 539, "highest_NQR_line_MHz": 269}, "Nb": {"Vzz_1e21_V_per_m2": -5.41, "asymmetry": 0.0, "isotope": "93Nb", "quadrupole_coupling_size_MHz": 41.9, "highest_NQR_line_MHz": 6.98}, "S1": {"Vzz_1e21_V_per_m2": 3.89, "asymmetry": 0.0, "isotope": "33S", "quadrupole_coupling_size_MHz": 6.52, "highest_NQR_line_MHz": 3.26}, "S2": {"Vzz_1e21_V_per_m2": 5.37, "asymmetry": 0.0, "isotope": "33S", "quadrupole_coupling_size_MHz": 9.01, "highest_NQR_line_MHz": 4.51}}}, "ground_state": {"method": "r²SCAN", "program": "dft", "energy_above_hull_meV_per_atom": 0, "magnetic_order": "none"}, "notes_on_the_results": {"notes": ["By Löwdin's projections in the DFT code, Au's d orbitals hold 9.68 electrons, and dxy + dx²−y² − (dxz + dyz)/2 − dz² is +0.24, with z along the axis of Vzz. These counts move charge from anions to cations, so they compare only between sites with like neighbours, and to about 0.03 electron. A positive imbalance makes Vzz more positive, but uneven p orbitals, which aren't counted, often outweigh it.", "The gradient at Au is less sure than the known error says. Those of linear gold(I) were 11 to 38% too small, and those of square-planar gold(III) up to 1.9 mm/s off, most of all where the measured one is near zero.", "At Ag, Nb, S1 and S2, a coarser mesh of k-points may change the gradient by up to a quarter, or by 0.04 × 10²¹ V/m² where it is small."]}, "run_times": {"this_property": ["r²SCAN single point with electric field gradients (8 atoms, 3,042 k-points): 85 s on 4 vCPUs (Intel Xeon).", "r²SCAN single point with electric field gradients on a coarser k-mesh as a check (8 atoms, 1,444 k-points): 21 s on 4 vCPUs (Intel Xeon).", "r²SCAN single point (8 atoms, 900 k-points): 20 s on 4 vCPUs (AMD EPYC).", "Together these used 8.4 vCPU-minutes."]}}